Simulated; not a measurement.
{"step": "HCOOH* → HCO* + OH*", "covered_by": "acac*, 3 in the cell, or 1.8 a nm²", "abbreviations": {"acac": "acetylacetonate, C5H7O2"}, "face": "Ru(10-15)", "about": "Part of a network of reactions for the thermal atomic layer deposition of Ru on itself. The slab was cut from the crystal at rev-vdW-DF2's lattice (a = 2.711, c = 4.276 Å), and is 7.2 Å thick, with its lowest 50% of atoms held. It has narrow (0001) terraces, between steps of both close-packed sorts. In rev-vdW-DF2's tests of this slab with Cl, CO and an adatom, a finer k-mesh than the energies' moved an energy of adsorption by up to 0.01 eV (0.6%), a wider cell (where the site was the same) by 0.01 eV (0.6%), and more held layers by 0.13 eV (7.0%), where the percentages are of those energies' mean size.", "method": "Plane-wave PAW DFT in our DFT code. rev-vdW-DF2 made the structures and vibrations, from starts that learned potentials proposed, and r²SCAN+rVV10, optB88-vdW and RPBE are single points on those structures. optB88-vdW is close kin to rev-vdW-DF2, so their agreement shows little. RPBE has no dispersion, so it binds large fragments too weakly, to the slab and to each other. A star marks what is adsorbed. Energies are electronic, with no zero-point energy unless they say so. PET-MAD ran with D3 dispersion. The slab is Ru100, with its lowest 50 atoms held, in a cell of 1.69 nm² by 25 Å, with a dipole correction. Its k-mesh is 2×2 shifted for structures and 2×2 shifted for energies, which are extrapolated from a Gaussian smearing of 0.2 eV. Each energy had a search for lower electronic states. rev-vdW-DF2's also tested for a magnet, and the other methods have spin only where it found one. In a bond or a structure the slab's atoms are marked (s) and the layer's (l), and z is from the slab's highest atom under the layer alone. Atoms count as bonded within 1.22 times the sum of their covalent radii plus 0.1 Å, and hollows of different stacking aren't told apart. Wavenumbers are with the slab held still, so by the reduced mass the stretch of a bond to one of its atoms is too low, by up to about half where that atom is much the lighter. The layer is held still too, so the stretch of a heavy atom's bond to one of its light atoms can be several times too low. The layer's copies are spectators, and whatever the equation names is added to them. Every structure has that same count, which stay whole on the slab but are arranged anew, and its energy is taken against the layer alone, as its own search arranged it, which needn't be the lowest way. What is added can squeeze the spectators into the rest of a small cell, which can cost more than on a wide face at this coverage. Only a metal atom that is added, bare or in a complex, may bond to spectators, and not if one of its ligands is their like. Any other bond to one counts as another species, and so as another step. Whether such a layer would form, or last at a process's temperature, isn't tested here. Each reactant and product is at its lowest found, in a cell of its own with the whole layer.", "the_layer_alone_in_rev-vdW-DF2": {"copies_by_their_bonds": {"C to 1 Ru (×2); O to 1 Ru; O to 2 Ru": 1, "O to 2 Ru (×2)": 1, "C to 1 Ru (×2); O to 1 Ru (×2)": 1}}, "search": "The learned potential PET-MAD began 18 scans and 40 guesses with the bonds half made, tried tops in 64 further arrangements of the spectators, and refined the lowest. DFT tried 3 of its lowest paths, and a lower one may exist. Moves between sites, of the spectators too, are taken to be faster than the step.", "known_errors": ["Against 15 barriers of small molecules on Ru, Rh, Ir and NiAl, derived from measurements (three are those of functionals that match molecular beams, one of them RPBE), the mean absolute error was 0.41 eV (46% of the mean size) in rev-vdW-DF2, 0.50 (55%) in r²SCAN+rVV10, 0.35 (39%) in optB88-vdW and 0.16 (18%) in RPBE. On average rev-vdW-DF2 put the 7 from the gas 0.56 eV (77%) too low, the 5 splittings on the surface 0.29 eV (31%) too low and the 3 recombinations 0.28 eV (22%) too high. In rev-vdW-DF2, 29 differences between them of over 0.2 eV (0.87 on average) were 58% off, and 86% had the right sign. So rev-vdW-DF2 missed our pass mark (0.2 eV and 25%, with differences under 50% off and 85% right in sign). RPBE met it. Trends between faces are barely tested. No measured case had a halogen, a precursor or a large ligand, or was on Mo or a silicide.", "That check is of clean faces. Among spectators only two values were checked, water's binding among O on Ru and CO's barrier to burning among O on Rh (with 0.44 of a layer, against the measured 0.5), and the mean absolute error was 0.18 eV (20% of the mean size) in rev-vdW-DF2, 0.33 (37%) in r²SCAN+rVV10, 0.18 (21%) in optB88-vdW and 0.27 (30%) in RPBE. These are too few for a pass.", "A lower arrangement may exist. A fragment that is no step's reactant has seldom had such a start.", "Of 161 random states and tops on covered faces, a search twice as long from another seed found one lower by over 0.1 eV for 29 (18%), by 1.12 eV at most, and only a higher one for 25. It found one for 1 of the 2 that had none.", "In 14 random cases with no spin in the narrower cells, VASP's r²SCAN+rVV10 gave the saddles' heights over their two ends within 0.008 eV of this program's on average (1.0% of their mean size), and 0.04 eV at worst."], "outcome": "The top is a saddle that was converged on DFT's forces, with a negative curvature along its mode. DFT relaxations from its two sides gave the structures before and after it. Those could stop at 0.05 eV/Å, so either may be a shelf and no true minimum.", "top_above_the_reactants_eV": {"covered": {"rev-vdW-DF2": 0.44, "r²SCAN+rVV10": 0.45, "optB88-vdW": 0.43, "RPBE": 0.45, "range": "0.02 eV, 5% of their mean size (0.02 eV without RPBE)"}}, "top_above_the_free_molecule_eV": {"covered": {"rev-vdW-DF2": -1.12, "r²SCAN+rVV10": -1.41, "optB88-vdW": -1.05, "RPBE": 0.15, "range": "1.56 eV, 167% of their mean size (0.36 eV without RPBE)", "signs": "differ, but only by RPBE's"}, "clean": {"rev-vdW-DF2": -0.87, "r²SCAN+rVV10": -1.12, "optB88-vdW": -0.9, "RPBE": -0.1}}, "top_above_the_products_eV": {"covered": {"rev-vdW-DF2": 1.35, "r²SCAN+rVV10": 1.43, "optB88-vdW": 1.38, "RPBE": 1.45, "range": "0.10 eV, 7% of their mean size (0.08 eV without RPBE)"}, "clean": {"rev-vdW-DF2": 1.48, "r²SCAN+rVV10": 1.64, "optB88-vdW": 1.36, "RPBE": 1.17}}, "reaction_energy_eV": {"covered": {"rev-vdW-DF2": -0.91, "r²SCAN+rVV10": -0.97, "optB88-vdW": -0.96, "RPBE": -1.0, "range": "0.09 eV, 9% of their mean size (0.06 eV without RPBE)", "signs": "agree"}}, "rise_of_the_top_from_the_clean_face_eV": {"rev-vdW-DF2": -0.25, "r²SCAN+rVV10": -0.29, "optB88-vdW": -0.15, "RPBE": 0.24, "range": "0.53 eV, 228% of their mean size (0.14 eV without RPBE)", "signs": "differ, but only by RPBE's"}, "rates": {"about": "By transition-state theory, at kT/h over the highest in free energy of the top and the two sides, with no tunnelling, diffusion or count of equivalent paths. Where two fragments meet, a constant is per site, and is to be multiplied by both coverages. The adsorbate's atoms vibrate harmonically on a rigid slab, with imaginary modes and those under 50 cm⁻¹ raised to that, which understates the entropy of what is loosely bound. They leave out the layer's own vibrations and the entropy of its arrangements.", "°C": [200, 300, 400], "forward": {"rev-vdW-DF2_zero_point_change_to_the_top_eV": -0.08, "rev-vdW-DF2_prefactor_over_the_top_at_300_°C_per_s": "1.6e+13", "log10_rate_constant_per_s": {"rev-vdW-DF2": [9.3, 10.0, 10.6], "r²SCAN+rVV10": [9.1, 9.9, 10.5], "optB88-vdW": [9.4, 10.1, 10.6], "RPBE": [9.1, 9.9, 10.4], "range": [0.3, 0.2, 0.2], "range_without_RPBE": [0.3, 0.2, 0.1]}}, "backward": {"rev-vdW-DF2_zero_point_change_to_the_top_eV": 0.01, "rev-vdW-DF2_prefactor_over_the_top_at_300_°C_per_s": "4.1e+12", "log10_rate_constant_per_s": {"rev-vdW-DF2": [-2.0, 0.6, 2.4], "r²SCAN+rVV10": [-2.7, 0.0, 1.8], "optB88-vdW": [-2.3, 0.3, 2.1], "RPBE": [-3.0, -0.3, 1.7], "range": [1.0, 0.9, 0.7], "range_without_RPBE": [0.7, 0.6, 0.6]}}, "from_the_gas": {"about": "Of an ideal gas that is trapped at every collision, and then either leaves or takes this step, on 15 sites a nm². It assumes a free way to where the path begins, which may be a ready hole in the layer, so the real chance may be orders of magnitude lower.", "collisions_per_site_and_s_at_10_Pa": [12000.0, 11000.0, 10000.0], "log10_chance_per_collision_if_the_way_in_is_free": {"rev-vdW-DF2": [0.0, 0.0, 0.0], "r²SCAN+rVV10": [0.0, 0.0, 0.0], "optB88-vdW": [0.0, 0.0, 0.0], "RPBE": [-5.5, -5.2, -4.9], "range": [5.5, 5.2, 4.9], "range_without_RPBE": [0.0, 0.0, 0.0]}}}, "in_rev-vdW-DF2": {"apart": {"HCOOH*": "O to 1 Ru (×2); C to 1 Ru", "HCO*": "C to 2 Ru; O to 1 Ru", "OH*": "O to 2 Ru"}, "along_the_path": {"before": {"eV_against_the_top_on_the_structures_mesh": -0.44, "parting_C2–O4_Å": 1.44, "bonded": "O to 1 Ru (×2); C to 1 Ru"}, "top": {"eV_against_the_top_on_the_structures_mesh": 0.0, "parting_C2–O4_Å": 2.01, "bonded": "O to 1 Ru (×2); C to 2 Ru"}, "after": {"eV_against_the_top_on_the_structures_mesh": -0.69, "parting_C2–O4_Å": 2.98, "bonded": "O to 1 Ru; C to 2 Ru; O to 2 Ru"}}, "at_the_top": {"bonds_to_the_slab_Å": {"O1–Ru(s)": [2.1], "C2–Ru(s)": [2.12, 2.23], "O4–Ru(s)": [2.07]}, "own_bonds_Å": {"O1–C2": 1.26, "C2–H3": 1.11, "O4–H5": 0.98}, "bader_charge_e": -0.67, "bader_charges_e": {"O1": -1.04, "C2": 0.69, "H3": 0.1, "O4": -0.98, "H5": 0.56}, "work_function_eV": {"the_layer_alone": 4.04, "with_it": 4.45}, "wavenumbers_cm-1": "278i 71 111 149 304 353 426 472 634 855 872 1155 1380 2912 3466", "to_the_nearest_spectators_Å": ["H5–O(l) 2.06", "H3–O(l) 3.00", "O4–H(l) 3.38"], "structure_Å": "O1 0.00 0.00 1.98; C2 -1.01 0.63 1.55; H3 -1.98 0.54 2.06; O4 -0.69 2.58 1.93; H5 -1.45 3.12 2.24; Ru(s) 0.11 -0.39 -0.09; Ru(s) -1.16 2.05 -0.02; O(l) -2.81 4.64 1.97; O(l) -4.66 -0.41 1.10; H(l) 2.62 3.15 1.56"}}, "notes": ["Some of the clean face's values are from a cell of another width."], "doubts": ["The barrier to getting through the layer from the gas has no estimate here, and may be what limits this step."], "run_times": ["a search for a fragment's layers with the learned potential PET-MAD (240 atoms): 7,437 s on 16 vCPUs (AMD EPYC).", "anneals by molecular dynamics, and relaxations with a learned potential, and not DFT (142 atoms): 126 s on one shared H100.", "relaxations with a learned potential, and not DFT (142 atoms): 3 s on one shared H100.", "rev-vdW-DF2 relaxation of a slab in our DFT code, 4 runs (142 atoms): 330 to 714 s each on 16 vCPUs (AMD EPYC).", "rev-vdW-DF2 single point on a slab in our DFT code, with a search for lower electronic states, 4 runs (142 to 147 atoms): 78 to 812 s each on 16 vCPUs (AMD EPYC).", "a search for a fragment's poses with the learned potential PET-MAD (105 atoms): 786 s on 16 vCPUs (AMD EPYC).", "a search for a step's saddles with the learned potential PET-MAD, 2 runs (105 to 147 atoms): 603 to 2,505 s each on 16 vCPUs (AMD EPYC, Intel Xeon).", "a search for a fragment's poses among spectators with the learned potential PET-MAD (147 atoms): 1,171 s on 16 vCPUs (AMD EPYC).", "rev-vdW-DF2 search for a saddle and its ends in our DFT code, with the learned potential PET-MAD choosing the steps (147 atoms): 2,886 s on 16 vCPUs (Intel Xeon).", "r²SCAN+rVV10 single point on a slab in our DFT code, with a search for lower electronic states, 2 runs (142 to 147 atoms): 311 to 1,121 s each on 16 vCPUs (AMD EPYC, Intel Xeon).", "optB88-vdW single point on a slab in our DFT code, with a search for lower electronic states, 2 runs (142 to 147 atoms): 101 to 242 s each on 16 vCPUs (Intel Xeon).", "RPBE single point on a slab in our DFT code, with a search for lower electronic states, 2 runs (142 to 147 atoms): 64 to 164 s each on 16 vCPUs (AMD EPYC, Intel Xeon).", "rev-vdW-DF2 force constants of an adsorbate by finite differences in our DFT code (147 atoms): 1,709 s on 16 vCPUs (Intel Xeon)."]}